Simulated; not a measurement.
{"formula": "CaNi2Sn3", "space_group": "C2/m", "property": "orbital make-up of the electronic states", "method": {"name": "r²SCAN, with Löwdin's projections of the states", "program": "our DFT code", "known_error": "In our tests on 61 crystals, our DFT code and VASP agreed within 0.05 eV on a centre and 1 point on a share nine times in ten, but another choice of orbitals often changes a share by 10 to 60% of itself, and typically moves a centre by 0.1 eV, or by 0.3 for an early metal's d and 0.7 for a metal's p."}, "notes": ["Our DFT code projects the states on free atoms' orbitals, made orthogonal by Löwdin's method, and our own script averages over energy, so counts and shares are approximate.", "A shell's centre is the mean energy of the middle 80% of its filled states, over all its element's atoms, and its marks are the means around their 10% and 90% points. Its count includes its share of the bonds, so a formally empty shell has one too.", "Energies are from the Fermi level, and states are counted down to −12 eV, or −17 for Sn 5s and Sn 5p. A shell may have gaps between its marks, so its centre is a mean and needn't be a level. Weight in a distant band can pull a mark far out, and the centre too.", "Densities of states are of both spins, and are converged to about 5%, except beside narrow peaks and in dips. Those at the Fermi level are averaged over about 0.1 eV, so beside a steep edge they take in its tail.", "The rest of the states lies in shells that aren't named, such as most elements' outer s, or in no orbital, as between the atoms. Most metals' empty p shells aren't projected on, so their neighbours' counts and shares take in part of that weight.", "The empty d shell of Ca is projected on for the shares, and not for the counts.", "The d shell of Ca is wide enough to take in part of the neighbours' states, so its weight at the Fermi level can be too high.", "These states are calculated without spin–orbit coupling, which would split Sn 5p."], "structure": {"cell": {"a": 16.94, "b": 4.286, "c": 10.686, "beta": 108.96}, "sites": [["Ca", "2a", 0, 0, 0], ["Ca", "4i", 0.1541, 0, 0.7031], ["Ni", "4i", 0.1971, 0, 0.1167], ["Ni", "4i", 0.3629, 0, 0.5692], ["Ni", "4i", 0.4852, 0, 0.2311], ["Sn", "2d", 0, 0.5, 0.5], ["Sn", "4i", 0.0444, 0, 0.3408], ["Sn", "4i", 0.2274, 0, 0.3797], ["Sn", "4i", 0.3346, 0, 0.062], ["Sn", "4i", 0.3734, 0, 0.8193]], "relaxed_in": "r²SCAN", "starting_structure": "a calculated one from the Alexandria database"}, "values": {"filled_shells": {"Ni 3d": {"electrons_per_atom": 9.0, "centre_eV": -1.86, "lower_mark_eV": -3.1, "upper_mark_eV": -1.0}, "Sn 5s": {"electrons_per_atom": 1.5, "centre_eV": -7.7, "lower_mark_eV": -10.5, "upper_mark_eV": -2.9}, "Sn 5p": {"electrons_per_atom": 3.0, "centre_eV": -3.42, "lower_mark_eV": -7.7, "upper_mark_eV": -0.8}}, "states_at_the_fermi_level_per_eV_per_atom": 0.41, "mean_states_per_eV_per_atom_in_ranges_from_the_fermi_level": {"−1.5 to 0 eV": 0.81, "−0.3 to 0 eV": 0.44, "0 to 0.3 eV": 0.34, "0 to 1.5 eV": 0.38}, "shares_at_the_fermi_level_percent": {"Sn 5p": 37, "Ni 3d": 35, "Ca 3d": 12, "Sn 5s": 8, "the rest": 9}, "states_at_the_fermi_level_per_eV_per_atom_of_its_element": {"Ca 3d": 0.29, "Ni 3d": 0.43, "Sn 5s": 0.065, "Sn 5p": 0.3}}, "ground_state": {"method": "r²SCAN", "program": "our DFT code", "energy_above_hull_meV_per_atom": 105, "magnetic_order": "none"}, "notes_on_the_results": {"notes": ["Within 1.5 eV of the Fermi level the density of states, per eV and atom and averaged over about 0.1 eV, is highest (2.18) at the lower end of that range. Within 1.5 eV of the Fermi level it is lowest (0.26) at +0.40 eV."]}, "run_times": {"this_property": ["Our DFT code, r²SCAN single point with density of states, 2 runs (18 atoms, 324 k-points, 1,792-point k-mesh for the density of states): 4.4 to 5.9 min each on 16 vCPUs (Intel Xeon).", "Of these, the runs added for the analysis of the shells (methods run: r²SCAN) used 94 vCPU-minutes.", "Of these, the runs added for the analysis of the Fermi level (methods run: r²SCAN) used 70 vCPU-minutes.", "A calculation may also rest on runs that weren't added for it."]}}